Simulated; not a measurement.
{"material": "amorphous Ta₀.₇Hf₀.₃O₂.₃₅ on monolayer MoS₂", "family": "amorphous insulators on monolayer channels", "design": {"channel": "MoS2", "host": "Ta", "guest": "Hf", "share": 0.3, "nitrogen": 0}, "what": "one periodic stack of amorphous Ta₀.₇Hf₀.₃O₂.₃₅ and monolayer MoS₂, with two interfaces", "formula": "Hf10Mo12Ta24H8O84S24", "method": "A stack is periodic, with one perfect trigonal prismatic sheet of 12 formula units between the two faces of a film of the insulator. The film was melted and quenched alone by the learned potential PET-MAD, with every mass set to 25 u, and four hydrogens on each face, which extra anions balance (two H₂O in an oxide). Restraints kept it within 21 Å, the anions apart, and each hydrogen on an anion near its face. That potential, with D3's dispersion, laid the sheet on the film and set the stack's height. Then r²SCAN+rVV10 relaxed its atoms for up to about eight steps at Γ, and r²SCAN at one other k-point lined up the sheet and the film's middle by the potentials at their atoms. The insulator's edges are medians over 6 cells of the glass alone, which PET-MAD quenched and r²SCAN relaxed. They are from PBE0 with 1/ε∞ of exact exchange, in one snapshot of PET-MAD's zero-point and 300 K vibrations. The sheet is cut from the 2H crystal, as r²SCAN+rVV10 relaxes that. Its edges are the free sheet's in HSE06, each moved as spin–orbit coupling moves r²SCAN's. The code is our DFT code, but for the crystal, the spin–orbit shifts and the glass's ε∞, which are VASP's.", "check_against_measurements": {"summary": "This method failed its check, against 20 barriers for holes by photoemission on MoS₂ and WS₂ of one or more layers. A change of insulator was 1.31 eV off (root mean square), where 0.5 was allowed and predicting no change gives 1.28. The values were 1.0 eV off, and the worst, one each of TiO₂ and ZnO, 2.5 eV. Three changes of channel on silica were 0.95 eV off, against 0.57. Six conduction edges by internal photoemission were from 0.4 eV too low to 1.4 eV too high. These figures are from before hydrogen was tethered to the anions in the melt. The channel's gap, which the barrier for electrons subtracts, is unchecked, as are the density, the permittivity and the bonds.", "properties": {}}, "caveats": ["The barriers rest on the dipoles of the film's faces, which the potential and the assumed amount of hydrogen set, and the standard errors leave that out. The potential feels no long-range field, and nothing keeps a film unpolarised. So a stack's barriers are for the film's middle, between faces whose own can differ by 2 eV. An insulator that is grown on a sheet may meet it quite differently, and its screening of the sheet's gap isn't included.", "A stack has a gap if r²SCAN gives it over 0.3 eV at its one k-point. The others are averaged in, and the mean is unsound if they are the majority.", "By our own rule, a cell is partly crystallised if its cations' strongest Bragg peak is over half a perfect crystal's. Glassy ones have 0.15 to 0.4 of it, and some lie between.", "The hybrid's gaps of these glasses can miss those of real films by about 2 eV either way. Silica's is 9.9 eV against a measured 8.9 (Afanas'ev and Stesmans, 2000).", "The quick quench leaves defects in some films, such as molecules of water, or silicon with under four anions."], "this_stack": {"electron_barrier_ev": 1.903, "hole_barrier_ev": 1.756, "r2scan_gap_at_one_k_point_ev": 2.136}, "mean_of_all_stacks": {"electron_barrier_ev": 1.596, "hole_barrier_ev": 2.063, "percent_with_a_gap": 100.0}, "partly_crystallised": false, "strongest_bragg_peak_of_the_cations": 0.249, "closest_pair_across_without_hydrogen": {"atoms": "S–O", "angstrom": 2.98}, "hydrogens_on_no_anion": 0, "quench_ps": 13.8, "structure_from_learned_potential": {"lattice_angstrom": [[11.0, 0.0, 0.0], [-5.5, 9.526, 0.0], [0.0, 0.0, 25.633]], "sites_fractional": [["Mo", 0.1747, 0.683, 0.0614], ["S", 0.8406, 0.35, 0.0007], ["S", 0.8419, 0.3488, 0.122], ["Mo", 0.3408, 0.0162, 0.0615], ["S", 0.0076, 0.6831, 0.0011], ["S", 0.0088, 0.6839, 0.1224], ["Mo", 0.174, 0.1816, 0.061], ["S", 0.8408, 0.8484, 0.0011], ["S", 0.8424, 0.8515, 0.1226], ["Mo", 0.3418, 0.5172, 0.0611], ["S", 0.0074, 0.1819, 0.0002], ["S", 0.0065, 0.182, 0.1213], ["Mo", 0.5077, 0.8493, 0.0615], ["S", 0.1744, 0.516, 0.0006], ["S", 0.1741, 0.5157, 0.1217], ["Mo", 0.5087, 0.349, 0.0619], ["S", 0.1744, 0.0151, 0.0006], ["S", 0.1745, 0.0168, 0.1221], ["Mo", 0.6751, 0.6848, 0.0628], ["S", 0.3426, 0.3497, 0.0009], ["S", 0.3416, 0.3504, 0.1209], ["Mo", 0.8407, 0.0152, 0.061], ["S", 0.5094, 0.6835, 0.001], ["S", 0.5066, 0.6832, 0.1225], ["Mo", 0.6742, 0.1824, 0.0614], ["S", 0.3413, 0.8501, 0.0009], ["S", 0.341, 0.85, 0.1221], ["Mo", 0.8422, 0.5166, 0.0622], ["S", 0.5074, 0.1826, 0.0009], ["S", 0.5078, 0.1822, 0.1223], ["Mo", 0.0079, 0.8499, 0.0617], ["S", 0.6759, 0.5196, 0.0033], ["S", 0.675, 0.5164, 0.123], ["Mo", 0.0074, 0.3487, 0.0609], ["S", 0.674, 0.0157, 0.0005], ["S", 0.675, 0.0163, 0.1218], ["Ta", 0.3542, 0.7954, 0.8349], ["Ta", 0.9693, 0.0453, 0.7921], ["O", 0.5075, 0.2798, 0.6599], ["O", 0.2233, 0.0122, 0.2678], ["Ta", 0.2245, 0.8536, 0.5921], ["O", 0.2559, 0.8487, 0.6629], ["O", 0.9897, 0.6273, 0.6681], ["O", 0.5176, 0.3522, 0.5456], ["Hf", 0.8042, 0.1033, 0.5692], ["O", 0.0829, 0.9116, 0.6033], ["O", 0.75, 0.4823, 0.7052], ["O", 0.8632, 0.7088, 0.5398], ["O", 0.324, 0.9303, 0.8662], ["O", 0.7676, 0.9854, 0.7562], ["O", 0.4169, 0.9392, 0.39], ["O", 0.1278, 0.0456, 0.8203], ["O", 0.38, 0.8527, 0.5503], ["Hf", 0.9785, 0.012, 0.3861], ["Ta", 0.7107, 0.5449, 0.3867], ["O", 0.1759, 0.1546, 0.4179], ["O", 0.4542, 0.7793, 0.4668], ["O", 0.6518, 0.6034, 0.3193], ["O", 0.9413, 0.0148, 0.5659], ["O", 0.5191, 0.7379, 0.6131], ["O", 0.3648, 0.0662, 0.5876], ["Ta", 0.7013, 0.0602, 0.7068], ["O", 0.7648, 0.712, 0.7668], ["O", 0.667, 0.9314, 0.5356], ["O", 0.311, 0.8763, 0.7704], ["O", 0.8317, 0.0744, 0.6491], ["O", 0.5519, 0.3481, 0.3914], ["O", 0.0642, 0.9104, 0.3469], ["O", 0.6768, 0.174, 0.3428], ["Hf", 0.1712, 0.708, 0.721], ["Hf", 0.5421, 0.1491, 0.405], ["O", 0.0192, 0.0318, 0.7242], ["Ta", 0.3291, 0.6827, 0.3189], ["O", 0.5446, 0.8564, 0.8355], ["O", 0.7434, 0.2621, 0.6798], ["O", 0.1971, 0.5999, 0.3796], ["O", 0.182, 0.2603, 0.2254], ["Ta", 0.8662, 0.6866, 0.7149], ["O", 0.9099, 0.1401, 0.4132], ["O", 0.3018, 0.3702, 0.3366], ["Hf", 0.3161, 0.5713, 0.4447], ["O", 0.1665, 0.8123, 0.4122], ["O", 0.5466, 0.9062, 0.6868], ["O", 0.753, 0.4574, 0.5936], ["O", 0.2752, 0.6198, 0.6831], ["O", 0.7823, 0.477, 0.3276], ["Ta", 0.8129, 0.3325, 0.3117], ["O", 0.1668, 0.8933, 0.5142], ["Hf", 0.3184, 0.2988, 0.6951], ["O", 0.293, 0.6611, 0.8894], ["Ta", 0.597, 0.2907, 0.7277], ["Ta", 0.4587, 0.6715, 0.681], ["O", 0.5853, 0.6387, 0.5276], ["Ta", 0.9034, 0.2802, 0.4473], ["O", 0.1168, 0.6621, 0.5762], ["O", 0.4316, 0.0895, 0.4706], ["Ta", 0.6793, 0.5396, 0.531], ["O", 0.6103, 0.1409, 0.7563], ["O", 0.057, 0.1441, 0.3199], ["O", 0.834, 0.9112, 0.8394], ["O", 0.3602, 0.1266, 0.3593], ["O", 0.2562, 0.8027, 0.3022], ["Ta", 0.9949, 0.8929, 0.5257], ["O", 0.425, 0.2102, 0.8509], ["O", 0.9382, 0.4838, 0.4832], ["Hf", 0.3019, 0.0437, 0.8073], ["O", 0.6633, 0.1697, 0.5799], ["O", 0.7404, 0.3087, 0.2424], ["O", 0.186, 0.6632, 0.4774], ["Ta", 0.3433, 0.2923, 0.3933], ["Ta", 0.869, 0.4422, 0.6436], ["O", 0.5902, 0.4077, 0.7823], ["Ta", 0.495, 0.7567, 0.5402], ["O", 0.9891, 0.2219, 0.8002], ["O", 0.0165, 0.4599, 0.7335], ["Hf", 0.3313, 0.8831, 0.4683], ["O", 0.6983, 0.4998, 0.4652], ["O", 0.3473, 0.4036, 0.8681], ["O", 0.6719, 0.685, 0.4104], ["O", 0.5935, 0.618, 0.8505], ["O", 0.2379, 0.6274, 0.7883], ["Ta", 0.5187, 0.405, 0.8502], ["O", 0.033, 0.7622, 0.7528], ["O", 0.9521, 0.9222, 0.4598], ["Ta", 0.628, 0.7469, 0.3444], ["Ta", 0.5306, 0.2257, 0.59], ["O", 0.3834, 0.1849, 0.7427], ["O", 0.9337, 0.255, 0.5215], ["Hf", 0.9953, 0.0084, 0.6444], ["O", 0.7108, 0.2096, 0.4507], ["O", 0.9818, 0.3953, 0.6064], ["O", 0.5281, 0.7067, 0.7505], ["O", 0.5162, 0.7837, 0.2934], ["O", 0.4477, 0.4959, 0.6729], ["O", 0.3082, 0.5662, 0.5316], ["O", 0.1776, 0.192, 0.6449], ["O", 0.4373, 0.6568, 0.3762], ["O", 0.385, 0.4334, 0.4418], ["O", 0.8548, 0.8002, 0.6649], ["O", 0.2346, 0.3656, 0.7489], ["Ta", 0.6574, 0.774, 0.8086], ["O", 0.7932, 0.9142, 0.347], ["Ta", 0.1422, 0.3167, 0.2893], ["O", 0.1168, 0.4139, 0.4569], ["Ta", 0.0409, 0.5943, 0.4223], ["O", 0.9298, 0.407, 0.3861], ["Ta", 0.1153, 0.4215, 0.7813], ["Hf", 0.0932, 0.495, 0.5348], ["O", 0.2513, 0.5306, 0.2756], ["O", 0.9817, 0.3357, 0.2884], ["O", 0.9054, 0.6436, 0.4029], ["O", 0.6601, 0.4292, 0.8976], ["Ta", 0.239, 0.9275, 0.3497], ["O", 0.0732, 0.4421, 0.855], ["H", 0.7123, 0.3693, 0.226], ["H", 0.3043, 0.082, 0.2492], ["H", 0.237, 0.3212, 0.1971], ["H", 0.1618, 0.0509, 0.2729], ["H", 0.2006, 0.5738, 0.8854], ["H", 0.0192, 0.3561, 0.8741], ["H", 0.3521, 0.4911, 0.8774], ["H", 0.7261, 0.5198, 0.9117]]}, "structure_after_r2scan": {"lattice_angstrom": [[11.0, 0.0, 0.0], [-5.5, 9.526, 0.0], [0.0, 0.0, 25.633]], "sites_fractional": [["Mo", 0.1738, 0.7191, 0.0606], ["S", 0.8404, 0.3862, 0.9996], ["S", 0.8409, 0.3858, 0.1214], ["Mo", 0.3402, 0.0523, 0.0605], ["S", 0.0072, 0.7191, 0.9996], ["S", 0.0078, 0.7197, 0.1217], ["Mo", 0.1732, 0.2186, 0.0601], ["S", 0.8397, 0.8853, 0.9998], ["S", 0.8411, 0.8871, 0.1219], ["Mo", 0.3404, 0.5533, 0.0605], ["S", 0.0066, 0.219, 0.9992], ["S", 0.0066, 0.2189, 0.1212], ["Mo", 0.5068, 0.886, 0.0606], ["S", 0.1732, 0.5521, 0.9998], ["S", 0.1735, 0.5523, 0.1216], ["Mo", 0.5075, 0.3855, 0.0609], ["S", 0.1734, 0.0518, 0.9993], ["S", 0.1736, 0.0525, 0.1212], ["Mo", 0.6736, 0.7205, 0.0615], ["S", 0.3413, 0.3862, 0.9997], ["S", 0.3402, 0.3862, 0.1207], ["Mo", 0.8402, 0.0525, 0.0604], ["S", 0.5075, 0.7197, 0.9997], ["S", 0.506, 0.7197, 0.122], ["Mo", 0.6737, 0.2192, 0.0606], ["S", 0.3403, 0.8855, 0.9996], ["S", 0.3402, 0.8859, 0.1216], ["Mo", 0.8414, 0.553, 0.061], ["S", 0.5069, 0.219, 0.9997], ["S", 0.507, 0.2186, 0.1217], ["Mo", 0.0069, 0.8857, 0.0606], ["S", 0.6746, 0.5554, 0.0015], ["S", 0.6742, 0.5526, 0.1221], ["Mo", 0.007, 0.3857, 0.0605], ["S", 0.6734, 0.0525, 0.9995], ["S", 0.6738, 0.0527, 0.1215], ["Ta", 0.3352, 0.7769, 0.8332], ["Ta", 0.956, 0.0314, 0.792], ["O", 0.5019, 0.2846, 0.6649], ["O", 0.2362, 0.0047, 0.2658], ["Ta", 0.242, 0.8581, 0.5899], ["O", 0.2679, 0.8625, 0.6625], ["O", 0.9921, 0.6249, 0.6704], ["O", 0.5347, 0.3406, 0.5504], ["Hf", 0.8108, 0.0926, 0.5682], ["O", 0.0926, 0.9083, 0.6039], ["O", 0.7562, 0.4695, 0.713], ["O", 0.8754, 0.6975, 0.5418], ["O", 0.2975, 0.9038, 0.8668], ["O", 0.7556, 0.9719, 0.7552], ["O", 0.4248, 0.9247, 0.3884], ["O", 0.1157, 0.0377, 0.8221], ["O", 0.394, 0.8507, 0.5485], ["Hf", 0.9861, 0.0002, 0.388], ["Ta", 0.7175, 0.5318, 0.3885], ["O", 0.1843, 0.1373, 0.4193], ["O", 0.4619, 0.7673, 0.4659], ["O", 0.6673, 0.5958, 0.32], ["O", 0.9446, 0.0021, 0.5663], ["O", 0.5148, 0.731, 0.6134], ["O", 0.3927, 0.0683, 0.5924], ["Ta", 0.6946, 0.0513, 0.7053], ["O", 0.7557, 0.7057, 0.7662], ["O", 0.6771, 0.9188, 0.5341], ["O", 0.3137, 0.8779, 0.7703], ["O", 0.8292, 0.0653, 0.6487], ["O", 0.5598, 0.3353, 0.3934], ["O", 0.0711, 0.9014, 0.3459], ["O", 0.6882, 0.1585, 0.3428], ["Hf", 0.1777, 0.7255, 0.7178], ["Hf", 0.5511, 0.1361, 0.4033], ["O", 0.005, 0.0099, 0.7249], ["Ta", 0.3378, 0.6731, 0.3197], ["O", 0.5263, 0.8405, 0.8357], ["O", 0.7104, 0.2407, 0.6699], ["O", 0.2063, 0.592, 0.3808], ["O", 0.1906, 0.244, 0.2267], ["Ta", 0.8623, 0.6778, 0.717], ["O", 0.9211, 0.129, 0.418], ["O", 0.3094, 0.3532, 0.3382], ["Hf", 0.323, 0.5583, 0.4449], ["O", 0.173, 0.8034, 0.4123], ["O", 0.5384, 0.8992, 0.6864], ["O", 0.7643, 0.4522, 0.6], ["O", 0.2636, 0.6161, 0.6831], ["O", 0.7842, 0.4574, 0.3292], ["Ta", 0.8206, 0.3184, 0.3112], ["O", 0.1795, 0.8904, 0.5159], ["Hf", 0.3132, 0.2882, 0.6967], ["O", 0.2731, 0.6313, 0.8836], ["Ta", 0.5884, 0.2837, 0.7302], ["Ta", 0.4464, 0.6613, 0.6803], ["O", 0.595, 0.628, 0.5314], ["Ta", 0.9096, 0.2701, 0.4491], ["O", 0.1384, 0.6636, 0.5788], ["O", 0.4333, 0.0791, 0.4669], ["Ta", 0.6896, 0.5288, 0.534], ["O", 0.6216, 0.1435, 0.7562], ["O", 0.06, 0.1366, 0.3231], ["O", 0.8195, 0.9, 0.8401], ["O", 0.37, 0.1151, 0.3579], ["O", 0.2585, 0.7881, 0.3023], ["Ta", 0.0021, 0.8826, 0.5273], ["O", 0.4178, 0.1987, 0.8524], ["O", 0.9456, 0.4765, 0.4855], ["Hf", 0.2893, 0.0337, 0.8108], ["O", 0.6754, 0.1619, 0.5724], ["O", 0.7462, 0.2918, 0.2422], ["O", 0.1931, 0.657, 0.4787], ["Ta", 0.3512, 0.2772, 0.3952], ["Ta", 0.8813, 0.4325, 0.6508], ["O", 0.5686, 0.4014, 0.782], ["Ta", 0.5045, 0.748, 0.5394], ["O", 0.9792, 0.2094, 0.7974], ["O", 0.9813, 0.4139, 0.7232], ["Hf", 0.3403, 0.8734, 0.4671], ["O", 0.7063, 0.4908, 0.4674], ["O", 0.3297, 0.39, 0.8658], ["O", 0.6724, 0.6681, 0.4118], ["O", 0.578, 0.6079, 0.8502], ["O", 0.2077, 0.616, 0.7837], ["Ta", 0.5035, 0.3955, 0.8509], ["O", 0.0312, 0.7626, 0.7539], ["O", 0.9577, 0.9059, 0.4608], ["Ta", 0.6363, 0.7342, 0.3455], ["Ta", 0.5603, 0.2278, 0.598], ["O", 0.3726, 0.1697, 0.7456], ["O", 0.9456, 0.2492, 0.5232], ["Hf", 0.9925, 0.9932, 0.6448], ["O", 0.7166, 0.1973, 0.4511], ["O", 0.9915, 0.3944, 0.6086], ["O", 0.5162, 0.6969, 0.7495], ["O", 0.5253, 0.7727, 0.2943], ["O", 0.4301, 0.4854, 0.6717], ["O", 0.3164, 0.558, 0.531], ["O", 0.1708, 0.179, 0.648], ["O", 0.4436, 0.642, 0.376], ["O", 0.3885, 0.4184, 0.4433], ["O", 0.8512, 0.7831, 0.6635], ["O", 0.2238, 0.36, 0.7478], ["Ta", 0.6441, 0.764, 0.8087], ["O", 0.8005, 0.9022, 0.3497], ["Ta", 0.1513, 0.305, 0.29], ["O", 0.1223, 0.41, 0.4572], ["Ta", 0.0487, 0.5831, 0.4236], ["O", 0.9377, 0.396, 0.3877], ["Ta", 0.0941, 0.4076, 0.7746], ["Hf", 0.1033, 0.4923, 0.5366], ["O", 0.2624, 0.5181, 0.2777], ["O", 0.9937, 0.3303, 0.2891], ["O", 0.9121, 0.6312, 0.4033], ["O", 0.6493, 0.4254, 0.897], ["Ta", 0.2448, 0.9159, 0.3491], ["O", 0.0429, 0.4289, 0.8472], ["H", 0.7077, 0.3457, 0.2277], ["H", 0.3153, 0.0874, 0.2513], ["H", 0.2408, 0.3067, 0.1979], ["H", 0.1609, 0.0263, 0.2682], ["H", 0.1769, 0.5489, 0.8795], ["H", 0.9893, 0.343, 0.8665], ["H", 0.3319, 0.4761, 0.8761], ["H", 0.7043, 0.5119, 0.9159]]}, "definitions": "The barrier for holes is the channel's valence edge less the insulator's, and that for electrons is the insulator's conduction edge less the channel's. By our own rule, the glass's valence edge passes over one filled level for every 20 anions, which in oxides usually puts it 0.2 to 0.7 eV under the highest, and with nitrogen can put it further. Its conduction edge passes over up to as many empty levels that are spread over fewer than ten atoms.", "run_times": ["r²SCAN and HSE06 on the channel in our DFT code, 2 runs (3 to 12 atoms): 8 to 30 s each on 16 vCPUs (AMD EPYC, Intel Xeon).", "melt, quench and vibrations of the glass with PET-MAD, 6 runs (97 atoms): 1,628 to 2,008 s each on 4 vCPUs (AMD EPYC).", "r²SCAN relaxation of the glass in our DFT code, 6 runs (97 atoms): 129 to 604 s each on 16 vCPUs (AMD EPYC, Intel Xeon).", "levels of the glass in our DFT code, once with HSE06 and twice with dielectric-dependent PBE0, 6 runs (97 atoms): 219 to 440 s each on 16 vCPUs (AMD EPYC, Intel Xeon).", "melt and quench of the film with PET-MAD, 16 runs (126 atoms): 765 to 1,824 s each on 4 vCPUs (AMD EPYC, Intel Xeon).", "relaxation of the sheet on the film with PET-MAD and D3, 16 runs (162 atoms): 427 to 564 s each on 4 vCPUs (AMD EPYC).", "r²SCAN+rVV10 relaxation of the stack in our DFT code, 16 runs (162 atoms): 81 to 314 s each on 16 vCPUs (AMD EPYC, Intel Xeon)."]}